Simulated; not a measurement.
{"formula": "ZnMn2O4", "space_group": "I4_1/amd", "property": "the electronic and static permittivities, Born charges and optical vibrations at Γ", "method": {"name": "the dielectric response, starting from the crystal as relaxed in r²SCAN+rVV10", "program": "our DFT code", "run_in": "r²SCAN+rVV10, with HSE06's ε∞", "as_run": ["Our DFT code calculated the vibrations at Γ and the Born charges in r²SCAN+rVV10, from the forces and the Berry phases with atoms moved, for the relaxed crystal, in its magnetic order and averaged over that order's domains. Perturbation theory here doesn't take that functional with spin, so the electronic permittivity is HSE06's, on the same structure. In our tests HSE06's electronic permittivity was 5% below the measured one in MnO, and 7 to 25% below PBEsol+U's in four oxides."], "by_quantity": ["birefringence: HSE06, on the structure from r²SCAN+rVV10, of the electrons alone, at long wavelengths; in size", "electronic permittivity: HSE06, on the structure from r²SCAN+rVV10", "refractive index: HSE06, on the structure from r²SCAN+rVV10, of the electrons alone, at long wavelengths"], "in_general": "Perturbation theory gives the electronic permittivity and, except in most magnets, the Born charges. Where it can't take the ground state's functional, another stands in. Harmonic vibrations give the ions' part. Against measurements, r²SCAN's electronic permittivity was typically 5% off (HSE06's 2%), at worst 31% high or 66% low, and the top frequency 3%. Across 120 crystals, r²SCAN's static permittivity was typically 4% off below 20, and 21% above. Our DFT code gives the electrons' response and force constants. A repeat uses VASP. Our own scripts take slopes where runs give only forces or Berry phases, impose symmetry and sum rules, find the modes, and apply Gonze and Lee's formulas."}, "notes": ["Our DFT code calculated the vibrations at Γ and the Born charges in r²SCAN+rVV10, from the forces and the Berry phases with atoms moved, for the relaxed crystal, in its magnetic order and averaged over that order's domains. Perturbation theory here doesn't take that functional with spin, so the electronic permittivity is HSE06's, on the same structure. In our tests HSE06's electronic permittivity was 5% below the measured one in MnO, and 7 to 25% below PBEsol+U's in four oxides."], "values": {"electronic_permittivity": "4.52 (in HSE06, on the structure from r²SCAN+rVV10)", "static_permittivity": 11.0, "refractive_index": "2.126 (in HSE06, on the structure from r²SCAN+rVV10)", "birefringence": "0.243 (in HSE06, on the structure from r²SCAN+rVV10)", "lowest_optical_vibration_at_Γ_in_cm⁻¹": "125 (in r²SCAN+rVV10)", "highest_vibration_at_Γ_without_the_longitudinal_shift_in_cm⁻¹": "681 (in r²SCAN+rVV10)", "highest_vibration_at_Γ_with_the_longitudinal_shift_in_cm⁻¹": 741}, "structure": {"origin_choice": 2, "cell": {"a": 5.687, "c": 9.21}, "sites": [["Zn", "4a", 0, 0.75, 0.125], ["Mn", "8d", 0, 0, 0.5], ["O", "16h", 0, 0.0237, 0.2548]], "relaxed_in": "r²SCAN+rVV10", "starting_structure": "a measured one from the Crystallography Open Database"}, "notes_on_the_results": {"notes": ["Electronic permittivity ε∞, with the ions held: 4.86 in the plane of a and b and 3.85 along c, with a mean of 4.52. Well below the gap and above the vibrations, the mean gives a refractive index of 2.126, and the birefringence is 0.243, with the lower index for a field along c.", "Born charges in e, as means over directions: Zn +2.36, Mn +3.05 (principal values +2.23, +2.28 and +4.64), O −2.12 (principal values −2.57, −2.15 and −1.64).", "Static permittivity, with the ions free and the cell held: 11.0 in the plane of a and b and 11.1 along c, with a mean of 11.0. Of the 6.47 that the ions add to the mean, 2.53 comes from the vibration at 504 cm⁻¹ (kinetic energy 67% O and 33% Mn), 2.11 from that at 286 cm⁻¹ (72% O and 25% Mn) and 0.56 from that at 253 cm⁻¹ (44% Mn, 40% O and 16% Zn). The lowest vibration that adds 0.1 or more is at 125 cm⁻¹ (69% Mn, 17% O and 13% Zn), and adds 0.12. The polar vibrations' mean frequency, weighted by what each adds and taken over inverse squares, is 301 cm⁻¹.", "Optical vibrations at Γ, without the longitudinal shift, run from 125 to 681 cm⁻¹, and number 39. The lowest one's kinetic energy is 69% Mn, 17% O and 13% Zn, and the highest one's 100% O. With the field that a long polar wave brings, the highest frequency in any direction is 741 cm⁻¹, and that vibration's kinetic energy is 71% O and 27% Mn.", "For comparison, the crystal was relaxed again and calculated wholly in PBEsol, with a U of 3.9 eV on Mn, without dispersion forces. Its volume there is 1.8% larger. That gives a mean electronic permittivity of 5.69 and a static one of 11.7, with the lowest vibration at 125 cm⁻¹."]}, "run_times": {"this_calculation": ["Our DFT code, r²SCAN+rVV10 finite-difference Γ-point phonons with their ground state (14 atoms, 144 k-points, spin-polarised): 11 min on 16 vCPUs (AMD EPYC).", "Our DFT code, r²SCAN+rVV10 single point with Berry-phase polarisation, 12 runs (14 atoms, 7×7×7 k-mesh, spin-polarised): 42 s to 4.1 min each on 16 vCPUs, summing to 24 min.", "Our DFT code, HSE06 single point (14 atoms, 4×4×4 k-mesh, spin-polarised): 51 s on 16 vCPUs (Intel Xeon).", "Our DFT code, HSE06 DFPT permittivity and Born charges with their ground state (14 atoms, 4×4×4 k-mesh, spin-polarised): 13 min on 32 vCPUs (Intel Xeon).", "Our DFT code, PBEsol+U single point, 4 runs (14 atoms, spin-polarised): from 7 s (32 k-points, light settings) to 13 s (4×4×4 k-mesh) on 4 vCPUs (Intel Xeon), summing to 41 s.", "Our DFT code, PBEsol+U single point (14 atoms, 245 k-points, spin-polarised): 6 s on 16 vCPUs (AMD EPYC).", "Our DFT code, PBEsol+U search for the lowest filling of the orbitals, 2 runs (14 atoms, 16 k-points, spin-polarised, light settings): 6 to 8 s each on 4 vCPUs (Intel Xeon).", "Our DFT code, PBEsol+U relaxation (14 atoms, 4×4×4 k-mesh, spin-polarised, 7 steps): 7 s on 16 vCPUs (AMD EPYC).", "Our DFT code, PBEsol+U single point with band energies, 3 runs (14 atoms, 245 k-points, spin-polarised): from 8 s (bands at 67 k-points) to 10 s (bands at 45 k-points) on 16 vCPUs (AMD EPYC), summing to 27 s.", "Our DFT code, PBEsol+U DFPT Γ-point phonons, permittivity and Born charges with their ground state (14 atoms, 144 k-points, 288-point k-mesh for the field's response in a reduced basis, spin-polarised): 8.5 min on 16 vCPUs (AMD EPYC).", "Together these used 19 vCPU-hours."]}}